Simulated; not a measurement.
{"formula": "ZnNiSi2O6", "space_group": "C2/c", "property": "band gap and magnetic moments under pressure", "method": {"name": "r²SCAN+U (U = 2.4 eV on Ni), from cells of slightly less and more volume with the shape and atoms relaxed, at 0 K", "program": "dft", "known_error": "In our tests of r²SCAN on nine mostly stiff crystals without moments, the gap's dE/d ln V was on average 1.0 eV from the measured one and its dE/dP 7 meV per GPa, though a soft crystal's error per GPa can be many times that, and those tests say nothing of a magnet's slopes."}, "notes": ["The remaining notes are on the crystal's structure and ground state.", "In our tests on oxides of divalent Mn or Ni, the gap in r²SCAN with a U was mostly too narrow, by up to 1.8 eV.", "r²SCAN+U can choose the wrong magnetic order, or give one to a crystal that really has none."], "values": {"gap_slope_with_pressure_meV_per_GPa": 10.7, "gap_slope_with_log_volume_eV": -1.04, "least_direct_gap_slope_with_log_volume_eV": -1.04, "log_moment_slope_with_log_volume": -0.01, "hydrostatic_bulk_modulus_GPa": 96.9}, "structure": {"cell": {"a": 9.667, "b": 9.022, "c": 5.269, "beta": 110.45}, "sites": [["Zn", "4e", 0, 0.239, 0.25], ["Ni", "4e", 0, 0.9031, 0.25], ["Si", "8f", 0.1967, 0.4141, 0.7352], ["O", "8f", 0.1204, 0.2562, 0.6277], ["O", "8f", 0.1231, 0.0835, 0.1491], ["O", "8f", 0.1421, 0.4715, 0.9782]], "relaxed_in": "r²SCAN+U (U = 2.4 eV on Ni)", "starting_structure": "a calculated one from the Materials Project"}, "ground_state": {"method": "r²SCAN+U", "program": "dft", "energy_above_hull_meV_per_atom": 11, "band_gap_eV": 4.16, "magnetic_order": "antiferromagnetic"}, "notes_on_the_results": {"notes": ["With 2% less and more volume (steps of 0.02 in ln V), and the shape and atoms relaxed, in the same magnetic order, the pressure changes by +1.96 and −1.91 GPa, which is a bulk modulus of 96.9 GPa. Each 1% of volume changes a by 0.39%, b by 0.45% and c by 0.37%, and the angles too.", "The r²SCAN+U gap changes by +21 meV when squeezed and by −21 meV when stretched, so dE/d ln V is −1.04 eV and dE/dP is 10.7 meV per GPa.", "The gap stays direct, so the least direct gap has nearly the same slope.", "The integral of the spin density's size, which is 0.20 μB per atom, changes by +0.01% when squeezed and by −0.02% when stretched, so d ln m/d ln V is −0.01."]}, "run_times": {"this_property": ["r²SCAN+U relaxation in a fixed cell, 9 runs (40 atoms, 84 k-points, spin-polarised): from 53 s (3 steps) to 96 s (6 steps) on 16 vCPUs (AMD EPYC), summing to 10 min.", "r²SCAN+U single point with band energies, 3 runs (40 atoms, 84 k-points, bands at 56 k-points, spin-polarised): 48 s to 1.9 min each on 16 vCPUs, summing to 3.8 min.", "Together these used 3.7 vCPU-hours."]}}